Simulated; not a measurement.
{"formula": "CsKSn2Bi2", "space_group": "P3m1", "property": "effective masses", "method": {"name": "r²SCAN+rVV10 without spin–orbit coupling or phonons, as the bare bands' conductivity masses, averaged over each edge's carriers at 300 K", "program": "The DFT code and BoltzTraP2 26.3.1", "known_error": "In our tests against HSE06 with spin–orbit coupling, r²SCAN's mean masses were 8% off for the electrons of 12 semiconductors and 13% off for the holes of nine, which were mostly too light."}, "notes": ["A carrier's mass is the harmonic mean over directions.", "The distance to the next band is the least at one k-point, among the states within 0.1 eV of the edge.", "Spin–orbit coupling on its heavy atoms can change the masses markedly.", "Coordinates of k are in the reciprocal axes of the conventional cell.", "The remaining notes are on the crystal's structure and ground state.", "The ground state's two gaps alone don't show whether spin–orbit coupling has inverted the bands.", "Without spin–orbit coupling, the gap in r²SCAN+rVV10 of a compound of Pb, Bi or Po can be far wider than the real one, as it is in PbTe and Bi₂Te₃."], "caution": "Some of these results are doubtful; see the notes after them.", "values": {"electron_mass_mₑ": 0.21, "electron_masses_by_direction_mₑ": {"in the ab plane": 0.24, "along c": 0.16}, "electron_density_of_states_mass_mₑ": 0.34, "effective_density_of_conduction_states_at_300_K_per_cm3": 4.9e+18, "conduction_bottom_at": "Γ", "distance_to_the_next_conduction_band_eV": 0.33, "hole_mass_mₑ": 0.19, "hole_masses_by_direction_mₑ": {"in the ab plane": 0.28, "along c": 0.12}, "hole_density_of_states_mass_mₑ": 0.64, "effective_density_of_valence_states_at_300_K_per_cm3": 1.3e+19, "valence_top_at": "near k = (0.04, 0.03, 0)", "distance_to_the_next_valence_band_eV": 0.59}, "structure": {"cell": {"a": 4.535, "c": 13.541}, "sites": [["Cs", "1a", 0, 0, 0], ["K", "1b", "1/3", "2/3", 0.4995], ["Sn", "1c", "2/3", "1/3", 0.3143], ["Sn", "1c", "2/3", "1/3", 0.7878], ["Bi", "1a", 0, 0, 0.6805], ["Bi", "1b", "1/3", "2/3", 0.2071]], "relaxed_in": "r²SCAN+rVV10", "starting_structure": "a calculated one from the Open Quantum Materials Database"}, "ground_state": {"method": "r²SCAN+rVV10", "program": "dft", "energy_above_hull_meV_per_atom": 7, "magnetic_order": "none"}, "notes_on_the_results": {"notes": ["Spin–orbit coupling may invert these bands, which would make these masses false."]}, "run_times": {"this_property": ["r²SCAN+rVV10 single point with band energies, 2 runs (6 atoms, 144 k-points): 10 s (bands at 1 k-point) and 13 s (bands at 27 k-points) on 4 vCPUs (Intel Xeon).", "r²SCAN+rVV10 single point with band energies, 5 runs (6 atoms, 144 k-points): from 6 s (bands at 129 k-points) to 33 s (bands at 253 k-points) on 16 vCPUs, summing to 75 s.", "BoltzTraP2, band interpolation and Boltzmann transport (6 atoms, 3 bands, 611 irreducible k-points): 13 s on 4 vCPUs (AMD EPYC).", "Together these used 22 vCPU-minutes."]}}